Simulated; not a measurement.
{"formula": "Sc5Mo", "space_group": "Cm", "property": "electric field gradients and quadrupole couplings", "method": {"name": "r²SCAN", "program": "dft", "known_error": "In our tests on 74 crystals, none a known magnet or with a U, 83 quadrupole couplings lay typically 10% from the measured ones, but small ones can be far off, and in four salts with nearly degenerate d orbitals Fe's Mössbauer splittings were mostly 1.6 to 3 times too large."}, "notes": ["The gradients are for atoms at rest. Vzz is the tensor's principal value of largest size. A coupling is the size of eQVzz/h, for the isotope's tabulated quadrupole moment Q (Stone, IAEA, INDC(NDS)-0833, 2021). A site's number counts its element's sites in the structure's order.", "The gradients are those of the magnetic state, whose order, uneven filling of the orbitals or slight distortion can give a site a gradient or an asymmetry that the structure's symmetry forbids. Where it makes a site's atoms differ, the largest is given. An NQR line leaves out the hyperfine field of that order, which would split it."], "caution": "Some of these results are doubtful; see the notes after them.", "values": {"sites": {"Sc1": {"Vzz_1e21_V_per_m2": 3.87, "asymmetry": 0.2, "Vzz_axis": "towards a neighbouring Sc", "isotope": "45Sc", "quadrupole_coupling_size_MHz": 20.6, "highest_NQR_line_MHz": 4.4}, "Sc2": {"Vzz_1e21_V_per_m2": -1.66, "asymmetry": 0.34, "Vzz_axis": "at 39° to its shortest bond (to Sc)", "isotope": "45Sc", "quadrupole_coupling_size_MHz": 8.82, "highest_NQR_line_MHz": 1.87}, "Sc3": {"Vzz_1e21_V_per_m2": 2.35, "asymmetry": 0.7, "Vzz_axis": "at 79° to its shortest bond (to Mo)", "isotope": "45Sc", "quadrupole_coupling_size_MHz": 12.5, "highest_NQR_line_MHz": 2.54}, "Sc4": {"Vzz_1e21_V_per_m2": 2.6, "asymmetry": 0.21, "Vzz_axis": "at 89° to its shortest bond (to Mo)", "isotope": "45Sc", "quadrupole_coupling_size_MHz": 13.8, "highest_NQR_line_MHz": 2.95}, "Sc5": {"Vzz_1e21_V_per_m2": -1.93, "asymmetry": 0.47, "Vzz_axis": "towards a neighbouring Mo", "isotope": "45Sc", "quadrupole_coupling_size_MHz": 10.3, "highest_NQR_line_MHz": 2.15}, "Mo": {"Vzz_1e21_V_per_m2": 6.1, "asymmetry": 0.43, "isotope": "95Mo", "quadrupole_coupling_size_MHz": 3.25, "highest_NQR_line_MHz": 0.941}}}, "structure": {"cell": {"a": 11.313, "b": 3.55, "c": 7.202, "beta": 108.33}, "sites": [["Sc", "2a", 0, 0, 0], ["Sc", "2a", -0.0051, 0, 0.579], ["Sc", "2a", 0.2809, 0, 0.7263], ["Sc", "2a", 0.3288, 0, 0.1768], ["Sc", "2a", 0.6549, 0, 0.3423], ["Mo", "2a", 0.6598, 0, 0.924]], "relaxed_in": "r²SCAN", "starting_structure": "a calculated one from the Alexandria database"}, "ground_state": {"method": "r²SCAN", "program": "dft", "energy_above_hull_meV_per_atom": 116, "magnetic_order": "antiferromagnetic", "kind_of_order_is_decided_in_this_method": false}, "notes_on_the_results": {"notes": ["At Mo, a coarser mesh of k-points may change the gradient by up to a quarter, or by 0.04 × 10²¹ V/m² where it is small.", "The remaining notes are on the crystal's structure and ground state.", "The magnetic order is undecided, since the lowest states are too close to rank with confidence. DFT often gives a metal weak moments that the real one lacks, so this one's may not be real."]}, "run_times": {"this_property": ["r²SCAN single point with electric field gradients, 2 runs (12 atoms, spin-polarised): 70 s (400 k-points) and 5.0 min (735 k-points) on 16 vCPUs."]}}